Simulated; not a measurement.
{"fragment": "Si3H8", "formula": "Si3H8", "face": "IrSi(011)", "about": "Part of a network of reactions for the thermal atomic layer deposition of IrSi on itself. The slab was cut from the crystal at rev-vdW-DF2's lattice (a = 5.556, b = 3.295, c = 6.265 Å), and is 7.4 Å thick, with its lowest 50% of atoms held and Si outermost. In rev-vdW-DF2 it had the lowest surface energy, by only 1 to 3%, of 38 endings of 9 low-index faces that aren't polar, each in its smallest cell, at chemical potentials midway between those of the film's equilibria with its two neighbouring solids. In rev-vdW-DF2's tests of this slab with Cl, CO and an adatom, a finer k-mesh than the energies' moved an energy of adsorption by up to 0.03 eV (1.6%), and more held layers by 0.07 eV (4.1%), where the percentages are of those energies' mean size.", "method": "Plane-wave PAW DFT. rev-vdW-DF2 made the structures and vibrations, from starts that learned potentials proposed, and r²SCAN+rVV10, optB88-vdW and RPBE are single points on those structures. optB88-vdW is close kin to rev-vdW-DF2, so their agreement shows little, and RPBE has no dispersion, so it binds large fragments too weakly. A star marks what is adsorbed. Each fragment is alone in its cell on a clean face, where a film that grows is crowded and rough. Energies are electronic, with no zero-point energy unless they say so. The slab is Ir48Si48, with its lowest 48 atoms held, in a cell of 1.57 nm² by 25 Å, with a dipole correction. Its k-mesh is 2×2 shifted for structures and 2×2 shifted for energies, which are extrapolated from a Gaussian smearing of 0.2 eV. Each energy had a search for lower electronic states. rev-vdW-DF2's also tested for a magnet, and the other methods have spin only where it found one. Free molecules and solids were relaxed in rev-vdW-DF2 too, in cells and meshes of their own, and each method has one cutoff for them and the slab. Atoms count as bonded within 1.22 times the sum of their covalent radii plus 0.1 Å, and hollows of different stacking aren't told apart. Wavenumbers are with the slab held still, so by the reduced mass the stretch of a bond to one of its atoms is too low, by up to about half where that atom is much the lighter.", "search": "The learned potential PET-MAD relaxed 112 starts, which were made by bringing the free molecule down onto the face, so a form that lies behind a barrier isn't among them. It then tried 64 changes to the lowest. Another learned potential relaxed 144 more starts. DFT relaxed 5 of the proposed structures.", "known_errors": ["Against 9 binding energies of H, O and small molecules on Ru, Rh and Ir, derived from measurements, the mean absolute error was 0.33 eV (29% of the mean size) in rev-vdW-DF2, 0.49 (43%) in r²SCAN+rVV10, 0.33 (29%) in optB88-vdW and 0.29 (25%) in RPBE. In rev-vdW-DF2, all of them were too strong. RPBE's error is mostly that of NH₃ and two alkanes, which it binds too weakly or not at all. In rev-vdW-DF2, 7 differences between them of over 0.2 eV (0.61 on average) were 25% off, and 100% had the right sign. So rev-vdW-DF2 missed our pass mark (0.2 eV and 25%, with differences under 50% off and 85% right in sign). Trends between faces are barely tested. No measured case had a halogen, a precursor or a large ligand, or was on Mo or a compound.", "A random 75 early fragments were searched again, about three times as hard and from another seed. In rev-vdW-DF2 that found a state over 0.1 eV lower (3% of a mean formation energy) in 6 of them, by at most 0.8 eV. The larger ones among them had had about 50 to 65 starts on PET-MAD, where later ones have 112."], "first_starts_that_became_something_else_on_PET-MAD": {"SiH3SiH2SiH2* + H*": 25, "SiH3SiHSiH3* + H*": 12, "SiH3SiHSiH2* + 2 H*": 11, "SiH2SiH2SiH2* + 2 H*": 1}, "adsorption_energy_eV": {"reaction": "Si3H8(g) → Si3H8*", "rev-vdW-DF2": -0.59, "r²SCAN+rVV10": -0.7, "optB88-vdW": -0.63, "RPBE": 0.42, "range": "1.12 eV, 191% of their mean size (0.11 eV without RPBE)", "signs": "differ, but only by RPBE's"}, "formation_energy_eV": {"reaction": "3 SiH4(g) → Si3H8* + 2 H2(g)", "rev-vdW-DF2": -0.44, "r²SCAN+rVV10": -0.51, "optB88-vdW": -0.43, "RPBE": 0.62, "range": "1.13 eV, 226% of their mean size (0.08 eV without RPBE)", "signs": "differ, but only by RPBE's"}, "desorption": {"about": "Whole, by detailed balance with an ideal gas, assuming that every collision sticks with no barrier, on 15 sites a nm². It may react sooner. The adsorbate's atoms vibrate harmonically on a rigid slab, with imaginary modes and those under 50 cm⁻¹ raised to that, which understates the entropy of what is loosely bound.", "°C": [200, 300, 400], "rev-vdW-DF2_zero_point_change_on_adsorbing_eV": -0.03, "free_energy_of_adsorption_at_10_Pa_eV": {"rev-vdW-DF2": [0.64, 0.9, 1.15], "r²SCAN+rVV10": [0.54, 0.79, 1.05], "optB88-vdW": [0.61, 0.86, 1.11]}, "log10_rate_constant_per_s": {"rev-vdW-DF2": [10.8, 11.8, 12.4], "r²SCAN+rVV10": [9.7, 10.9, 11.7], "optB88-vdW": [10.4, 11.5, 12.2], "range": [1.1, 0.9, 0.7]}, "unbound_at_this_structure_or_too_weakly_bound_for_a_rate_in": ["RPBE"]}, "in_rev-vdW-DF2": {"bonded": "H to 1 Ir", "bonds_to_the_slab_Å": {"H10–Ir(s)": [1.98]}, "own_bonds_Å": {"Si1–H2": 1.5, "Si1–H3": 1.49, "Si1–H4": 1.53, "Si1–Si5": 2.35, "Si5–H6": 1.51, "Si5–H7": 1.5, "Si5–Si8": 2.35, "Si8–H9": 1.5, "Si8–H10": 1.54, "Si8–H11": 1.5}, "bader_charge_e": 0.02, "bader_charges_e": {"Si1": 1.87, "Si5": 1.31, "Si8": 1.86}, "work_function_eV": {"clean": 4.95, "with_it": 4.5}, "d_band_centre_of_the_bonded_atoms_when_clean_eV": -2.14, "largest_move_of_a_slab_atom_Å": 0.1, "wavenumbers_cm-1": "37 48 61 62 85 104 120 213 222 330 376 422 449 462 511 534 638 652 767 816 839 862 874 889 899 1799 1896 2055 2118 2126 2134 2141 2164", "poses_and_their_eV_above_it_on_the_structures_mesh": [["H to 1 Ir", 0.0], ["no bond to the slab", 0.02]], "structure_Å": "Si1 0.00 0.00 3.03; H2 -0.45 -0.68 4.29; H3 1.08 -0.80 2.38; H4 -1.19 -0.02 2.08; Si5 0.60 2.24 3.40; H6 -0.33 3.14 2.62; H7 0.43 2.55 4.85; Si8 2.80 2.66 2.70; H9 3.53 1.38 2.44; H10 2.77 3.46 1.39; H11 3.57 3.48 3.69; Ir(s) 2.31 3.82 -0.50"}, "doubts": ["Some of these results are doubtful; see the notes after them."], "notes_on_the_results": {"doubts": ["In DFT 3 of its 5 starts didn't stay whole, and the lowest of those became SiH3SiH2SiH2* + H*, so this minimum may be a high and short-lived one, whose energy is no guide to how strongly the face binds it."]}, "run_times": ["a search for a fragment's poses with the learned potential PET-MAD (107 atoms): 722 s on 16 vCPUs (AMD EPYC).", "relaxations with a learned potential, and not DFT (107 atoms): 26 s on one shared H100.", "rev-vdW-DF2 relaxation of a slab, 6 runs (96 to 107 atoms): 55 to 835 s each on 16 vCPUs (AMD EPYC, Intel Xeon).", "rev-vdW-DF2 single point on a slab, with a search for lower electronic states, 3 runs (96 to 107 atoms): 29 to 281 s each on 16 vCPUs (AMD EPYC).", "r²SCAN+rVV10 single point on a slab, with a search for lower electronic states, 2 runs (96 to 107 atoms): 116 to 525 s each on 16 vCPUs (AMD EPYC, Intel Xeon).", "optB88-vdW single point on a slab, with a search for lower electronic states, 2 runs (96 to 107 atoms): 31 to 36 s each on 16 vCPUs (AMD EPYC).", "RPBE single point on a slab, with a search for lower electronic states, 2 runs (96 to 107 atoms): 21 to 32 s each on 16 vCPUs (AMD EPYC).", "rev-vdW-DF2 force constants of an adsorbate by finite differences in the DFT code, 2 runs (107 atoms): 704 to 3,562 s each on 16 vCPUs (AMD EPYC, Intel Xeon)."]}